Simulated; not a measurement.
{"formula": "NH4Y(SO4)2·H2O", "space_group": "P2_1/c", "property": "refractive index and optical absorption", "method": {"name": "r²SCAN by independent particles, moved to HSE06's gap, without excitons, local fields, phonons or spin–orbit coupling", "program": "dft", "known_error": "In our tests on 54 crystals with direct gaps over 1.2 eV, it missed the refractive index measured below the gap by 3% on average, while Abbe numbers were about a quarter too high, and absorption near the edge was often only half the measured."}, "notes": ["The onsets share the error of HSE06's gap. In our tests on 19 crystals other than halides to which it gave over 6 eV, HSE06 missed the measured gap, mostly an edge of absorption, by 0.65 eV on average, and was usually too narrow.", "The remaining notes are on the crystal's structure and ground state.", "The gap in r²SCAN is typically 20 to 30% too narrow, by our tests."], "values": {"refractive_index_at_long_wavelengths": 1.6, "electronic_permittivity": 2.56, "refractive_index_at_589_nm": 1.61, "refractive_index_at_589_nm_by_polarisation": {"along b": 1.6, "at 53° from a": 1.62, "at 23° from c": 1.62}, "birefringence_at_long_wavelengths": 0.024, "birefringence_at_589_nm": 0.026, "abbe_number": 76, "onset_of_direct_absorption_at_1_per_μm_eV": 7.68, "onset_above_band_gap_eV": 0.08, "onset_of_direct_absorption_at_10_per_μm_eV": 8.34, "direct_absorption_at_589_nm_per_μm": 0, "efficiency_of_an_ideal_solar_cell_0.5_μm_thick_by_direct_absorption_percent": 0.0}, "structure": {"cell": {"a": 10.199, "b": 8.357, "c": 10.286, "beta": 119.42}, "sites": [["N", "4e", 0.2076, 0.1684, 0.1769], ["H", "4e", 0.1002, 0.1723, 0.1606], ["H", "4e", 0.232, 0.0578, 0.1519], ["H", "4e", 0.2829, 0.1988, 0.2863], ["H", "4e", 0.2168, 0.2521, 0.1097], ["H", "4e", 0.3117, 0.5238, 0.4689], ["H", "4e", 0.4373, 0.5584, 0.6293], ["Y", "4e", 0.2551, 0.6386, 0.0379], ["S", "4e", 0.0584, 0.6362, 0.1838], ["S", "4e", 0.494, 0.2063, 0.5985], ["O", "4e", 0.074, 0.7423, 0.5863], ["O", "4e", 0.079, 0.7119, 0.3224], ["O", "4e", 0.0948, 0.066, 0.394], ["O", "4e", 0.1744, 0.514, 0.214], ["O", "4e", 0.3335, 0.5851, 0.5578], ["O", "4e", 0.3765, 0.6233, 0.9001], ["O", "4e", 0.4017, 0.0893, 0.6266], ["O", "4e", 0.4033, 0.2093, 0.9577], ["O", "4e", 0.4476, 0.678, 0.2763]], "relaxed_in": "r²SCAN", "starting_structure": "a measured one from the Crystallography Open Database"}, "ground_state": {"method": "r²SCAN", "program": "dft", "energy_above_hull_meV_per_atom": 0, "magnetic_order": "none"}, "notes_on_the_results": {"notes": ["Every transition is moved up by 1.19 eV, which makes the least direct gap 7.60 eV, as in HSE06. That is also its band gap.", "The transition across r²SCAN's least direct gap, at Γ, is weak: its Kane energy 2|p|²/m is 0.02 eV, as a mean over polarisations. That is summed over the 2 transitions within about 0.03 eV of the lowest. The first transition at that point whose mean Kane energy is 1 eV or more lies 0.97 eV higher.", "Some polarisation reaches 1 per μm at 7.66 eV, and at 7.82 eV all of them do, a spread of 0.16 eV. The first polarisation lies at 60° from a and the last at 23° from a, 82° apart.", "Up to 15 eV, the mean ε₂, smoothed by 0.1 eV, has peaks of 1.5 at 9.1 eV, 3.3 at 11.8 eV and 2.6 at 14.4 eV."]}, "run_times": {"this_property": ["HSE06 single point with band energies (76 atoms, 8 k-points, bands at 5 k-points): 34 s on 32 vCPUs (AMD EPYC).", "r²SCAN single point with independent-particle optics (76 atoms, 24 k-points, 12-point k-mesh for the optics, 391 bands, k·p interpolation between the k-points): 68 s on 16 vCPUs (AMD EPYC).", "r²SCAN single point with independent-particle optics (76 atoms, 24 k-points, 1 k-point for the optics, 153 empty bands): 40 s on 16 vCPUs (AMD EPYC).", "Together these used 47 vCPU-minutes."]}}